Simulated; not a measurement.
{"molecule": "Nb(O)Me2", "what": "The cross section and rate for the ionisation of dimethyloxoniobium by electrons, with its polarisability, in the gas", "formula": "C2H6NbO", "ligands": {"Me": "methyl"}, "about": "Each species is calculated as one molecule in vacuum, in its lowest form found. Molecules are chosen to fill series, and some have never been made.", "series": ["The ions of M(O)Me2, in the gas", "The ions of Nb(O)X2, in the gas", "The ions of Nb(O)Meₙ, in the gas"], "method": {"structure": "The lowest form found of the neutral, a doublet, from starts that the learned potential OrbMol-v2 proposed. It was relaxed in ωB97X-D3(BJ), in PySCF.", "cross_section": "The binary-encounter-Bethe (BEB) model of Kim and Rudd (Phys. Rev. A 50, 3954), a formula with no fitted constant, on the binding and kinetic energies of Hartree–Fock orbitals from PySCF 2.15.1. Those are in def2-TZVP. The level with the largest share (95%) of the orbital that ωB97X-D3(BJ)'s ion lacks is moved to ωB97M-V's vertical ionisation energy, as is any that lies above that, and the others keep Hartree–Fock's energies, which are often too deep. The rates depend strongly on those levels, so they're rougher than the peak. It's the total over all the ions that a collision gives, but leaves out excitation followed by autoionisation. Orbitals of like energies are listed together. Atoms beyond Ne have that basis uncontracted, and SBKJC core potentials, after Huo and Kim (Chem. Phys. Lett. 319, 576). Ionisation from those cores is left out.", "on_G₀W₀'s_levels": "The same sum, on ωB97X-D3(BJ)'s orbitals in that basis, with their binding energies from PySCF's G₀W₀ (density-fitted, by analytic continuation), and with no level moved. Each estimates a band of the photoelectron spectrum, without spin–orbit coupling, though beyond about 20 eV a real band often breaks up into satellites. Levels that DFT puts deeper than 40 eV only keep DFT's energies, and are marked so. A level's make-up is Löwdin's, in the free atoms' orbitals. Each spin has levels of its own, which only roughly stand for the ion's multiplets.", "dipole_and_polarisability": "ωB97M-V without its VV10 term, in PySCF, with all electrons in x2c-TZVPPall and diffuse functions. The polarisability is the electronic part alone, from the dipole in small static fields."}, "checks_against_measurements": ["On 1 measured peak cross section of a transition metal's compound, BEB on Hartree–Fock's levels is off by 0.30 Å² (2.0%), but that is too few to judge. BEB on G₀W₀'s levels is off by 9.7%.", "The rates, and the cross sections away from the peak, aren't checked.", "On 23 measured first photoelectron bands of transition metals' compounds (mostly closed shells), G₀W₀ is off by a mean of 0.25 eV (2.6%) and at most 0.7 eV, which passes the limit of 5% that was set beforehand. Their deeper levels aren't checked.", "On 16 measured polarisabilities (of hydrides, halides, three metallocenes and OsO4), ωB97M-V is off by a mean of 0.31 Å³ (3.6%), which passes the limit of 6% that was set beforehand, as do its trends. It had no case like this one, so this counts as unchecked."], "vertical_ionisation_energy_eV": {"ωB97M-V": 7.61, "PBE0-D3(BJ)": 7.59, "r²SCAN-D4": 7.52, "B2GP-PLYP-D3(BJ)": 7.47, "CCSD(T)": 7.55}, "Hartree–Fock_orbitals_[binding_eV,kinetic_eV,electrons]": [[9.2, 34.6, 1, "moved to the ionisation energy"], [10.9, 36.7, 2], [11.3, 31.1, 1], [11.3, 35.1, 1], [13.1, 49.0, 2], [13.5, 53.2, 2], [13.7, 61.6, 2], [14.9, 25.7, 4], [15.2, 26.8, 4], [25.0, 33.3, 4], [31.9, 82.2, 2], [45.7, 45.9, 2], [47.7, 45.4, 3], [48.5, 45.1, 1], [76.3, 30.9, 2], [304.7, 435.9, 4], [558.9, 794.6, 2]], "BEB_cross_section_Å²": {"8 eV": 0.0457, "10 eV": 0.293, "12 eV": 0.685, "15 eV": 1.78, "20 eV": 4.6, "30 eV": 8.32, "50 eV": 11.3, "70 eV": 12.0, "100 eV": 11.8, "200 eV": 9.45, "500 eV": 5.61, "1000 eV": 3.42}, "its_peak": {"eV": 76, "Å²": 12.0}, "BEB_rate_coefficient_for_Maxwellian_electrons_m³_per_s": {"kT = 2 eV": {"value": 4.3e-16, "with_the_methods'_highest_and_lowest_ionisation_energies": [4.3e-16, 4.6e-16]}, "kT = 3 eV": {"value": 2.9e-15, "with_the_methods'_highest_and_lowest_ionisation_energies": [2.9e-15, 3e-15]}, "kT = 5 eV": {"value": 1.7e-14, "with_the_methods'_highest_and_lowest_ionisation_energies": [1.7e-14, 1.7e-14]}, "kT = 10 eV": {"value": 8.5e-14, "with_the_methods'_highest_and_lowest_ionisation_energies": [8.5e-14, 8.6e-14]}}, "on_G₀W₀'s_levels": {"G₀W₀_levels_[binding_eV,kinetic_eV,electrons,make-up]": [[7.7, 34.8, 1, "66% Nb 4d"], [10.0, 38.4, 2, "60% C 2p, 20% Nb 4d"], [10.4, 33.0, 2, "68% C 2p"], [12.1, 51.2, 2, "60% O 2p, 21% Nb 4d"], [12.1, 58.8, 3, "69% O 2p"], [12.2, 58.4, 1, "66% O 2p, 25% Nb 4d"], [14.0, 26.8, 6, "55% C 2p, 35% H 1s"], [14.3, 26.3, 2, "54% C 2p, 34% H 1s"], [21.8, 34.1, 4, "51% C 2s, 41% H 1s"], [26.7, 84.2, 2, "80% O 2s"], [41.2, 45.6, 2, "98% Nb 4p", "DFT's"], [42.2, 45.2, 3, "95% Nb 4p", "DFT's"], [42.9, 45.0, 1, "90% Nb 4p", "DFT's"], [67.1, 31.0, 2, "95% Nb 4s", "DFT's"], [278.8, 435.5, 4, "99% C 1s", "DFT's"], [522.7, 793.8, 2, "100% O 1s", "DFT's"]], "BEB_cross_section_Å²": {"8 eV": 0.0332, "10 eV": 0.275, "12 eV": 0.926, "15 eV": 2.62, "20 eV": 5.8, "30 eV": 9.92, "50 eV": 13.1, "70 eV": 13.7, "100 eV": 13.3, "200 eV": 10.6, "500 eV": 6.24, "1000 eV": 3.79}, "its_peak": {"eV": 73, "Å²": 13.7}, "BEB_rate_coefficient_for_Maxwellian_electrons_m³_per_s": {"kT = 2 eV": 5.5e-16, "kT = 3 eV": 3.7e-15, "kT = 5 eV": 2.2e-14, "kT = 10 eV": 1e-13}, "agreement": "Its first level, at 7.70 eV, is 1% above ωB97M-V's vertical ionisation energy. Its peak is 14% above that on Hartree–Fock's levels, and its rate at kT = 3 eV is 30% above theirs."}, "in_ωB97M-V": {"dipole_moment_D": 3.21, "mean_polarisability_Å³": 11.7}, "atoms_in_ωB97X-D3(BJ)_Å": "Nb 0.000 0.000 0.000; O -0.487 -0.843 1.375; C 2.149 0.104 -0.069; H 2.651 -0.142 0.867; H 2.513 1.075 -0.424; H 2.447 -0.652 -0.818; C -1.030 1.888 -0.104; H -1.522 2.195 0.820; H -0.384 2.702 -0.450; H -1.815 1.743 -0.869", "run_times": ["ωB97X-D3(BJ) relaxations of a neutral species, with its vibrations, and its single points in four functionals and with spin–orbit coupling, and its ions at that structure, its Hartree–Fock orbitals and its dipole in small fields, in PySCF (10 atoms): 669 s on 4 vCPUs (AMD EPYC).", "ωB97X-D3(BJ) single points of a neutral and its cation, with the neutral's Hartree–Fock orbitals and G0W0 levels, in PySCF (10 atoms): 46 s on 4 vCPUs (AMD EPYC)."]}